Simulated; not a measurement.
{"formula": "CsTl(SeH)2", "space_group": "I4/m", "property": "relaxed structure and formation energy", "method": {"name": "r²SCAN+rVV10", "program": "our DFT code"}, "notes": ["The values with spin–orbit coupling rest on a further run, with no atom moved. All the others leave it out. In our tests on six compounds, our DFT code and VASP differed by 0.01 eV per atom on average in the coupling's effect on the formation energy.", "The hull is built from a list of measured and predicted phases of these elements, in the same method. Most of those were relaxed by a learned potential and then loosely by DFT, which in a few left the potential's cell as it was.", "Without spin–orbit coupling, which lowers free atoms of Tl, Pb, Bi and Po, the cohesive energy is too high.", "The formation energy leaves out zero-point energy, which matters with so much hydrogen.", "The formation energy is relative to bcc Cs, hcp Tl, H₂ molecules and trigonal Se.", "Our list of phases has no other structure of this formula, so none was compared.", "The gap in r²SCAN+rVV10 is typically 20 to 30% too narrow, by our tests.", "With spin–orbit coupling a gap in r²SCAN+rVV10 is usually too narrow, so it needn't be nearer the real one than the gap without."], "structure": {"cell": {"a": 8.004, "c": 9.514}, "sites": [["Cs", "4d", 0, 0.5, 0.25], ["Tl", "4e", 0, 0, 0.2043], ["H", "8h", 0.2375, 0.4066, 0], ["Se", "8h", 0.2213, 0.7575, 0]], "relaxed_in": "r²SCAN+rVV10", "before_relaxation": {"source": "a calculated one, made by putting other elements into a structure from the Materials Project or the Crystallography Open Database and relaxing it with the learned potential PET-OMat", "space_group": "I4/m", "cell": {"a": 8.609, "c": 10.115}, "sites": [["Cs", "4d", 0, 0.5, 0.25], ["Tl", "4e", 0, 0, 0.1882], ["H", "8h", 0.2283, 0.358, 0], ["Se", "8h", 0.1851, 0.7594, 0]]}}, "values": {"formation_energy_eV_per_atom": -0.549, "energy_above_hull_meV_per_atom": 21, "cohesive_energy_eV_per_atom": 2.75, "band_gap_eV": 2.14, "gap_is_direct": true, "least_direct_gap_eV": 2.14, "density_g_per_cm3": 5.42, "volume_Å3_per_atom": 25.4, "magnetic_order": "none", "formation_energy_with_spin_orbit_eV_per_atom": -0.526, "band_gap_with_spin_orbit_eV": 1.93, "least_direct_gap_with_spin_orbit_eV": 1.94, "dimensions_of_bonding": 3, "is_polar": false, "nearest_neighbours_Å": {"H–Se": 1.48, "Tl–Se": 3.27, "Cs–Se": 3.61}, "neighbours": {"Cs": "8 Se (4 at 3.61 and 4 at 3.80 Å) and 4 Tl at 4.03 Å [distorted CsSe₈ cube]", "Tl": "4 Se at 3.27 Å, 1 Tl at 3.89 Å and 4 Cs at 4.03 Å", "H": "1 Se at 1.48 Å, facing 1 Se at 2.81 Å (Se–H···Se 179°)", "Se": "1 H at 1.48 Å, 2 Tl at 3.27 Å and 4 Cs (2 at 3.61 and 2 at 3.80 Å)"}, "lowest_mixture_of_other_formulas": [{"formula": "CsSeH", "space_group": "I4/m", "share_of_atoms": 0.5, "formation_energy_eV_per_atom": -0.891, "structure_is_by_analogy": true}, {"formula": "TlSe", "space_group": "I4/mcm", "share_of_atoms": 0.333, "formation_energy_eV_per_atom": -0.371, "structure_is_from": "the Materials Project"}, {"formula": "H2", "space_group": "I4/mmm", "share_of_atoms": 0.167, "formation_energy_eV_per_atom": -0.004, "structure_is_from": "the Materials Project"}], "energy_above_that_mixture_meV_per_atom": 21}, "notes_on_the_results": {"notes": ["DFT reaches this structure both by itself and after a learned potential has taken the relaxation's first steps. No distortion of lower symmetry was looked for, except any that an order of spins or orbitals brings, so the crystal may be unstable against one.", "Through its 4 Se, Tl shares a face with 1 Tl. That count leaves out Cs.", "No moments survive from a start with parallel spins.", "The band gap is direct, at the zone-boundary point k = (0, 0, 1). Here k is in the reciprocal axes of the conventional cell."], "on_the_method": {"known_error": "On compounds with a large volume per atom in our tests, it missed measured formation enthalpies by 0.06 eV per atom and volumes by 1.7% on average. Its competing phases and elements may have used any of our builds. Put on one zero, their energies agreed within 0.13 meV per atom in nine of ten, but about one magnetic run in fifty ended in another state."}}, "run_times": {"relaxation_and_ground_state": ["Our DFT code, r²SCAN+rVV10 single point, 4 runs (12 atoms): from 3 s (3×3×3 k-mesh) to 9 s (3×3×3 k-mesh, spin-polarised) on 4 vCPUs, summing to 26 s.", "Our DFT code, r²SCAN+rVV10 relaxation, 3 runs (12 atoms): from 6 s (3×3×3 k-mesh, 2 steps) to 19 s (3×3×3 k-mesh, 7 steps) on 4 vCPUs (Intel Xeon), summing to 38 s.", "Our DFT code, r²SCAN+rVV10 single point with band energies, 2 runs (12 atoms, 3×3×3 k-mesh): 6 s (bands at 3 k-points) and 16 s (bands at 45 k-points) on 4 vCPUs (Intel Xeon Platinum 8488C).", "Our DFT code, r²SCAN+rVV10+SOC single point with band energies (12 atoms, 3×3×3 k-mesh, bands at 6 k-points): 7 s on 4 vCPUs (AMD EPYC).", "Our DFT code, r²SCAN+rVV10+SOC single point with band energies (12 atoms, 3×3×3 k-mesh, with a search for the band edges over many further k-points): 3 s on one H100 GPU.", "Together these used 6.2 vCPU-minutes and 3 s of an H100."]}}